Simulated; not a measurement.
{"formula": "Ca2CoF6", "space_group": "P2_1/c", "property": "effective masses", "method": {"name": "r²SCAN+U without spin–orbit coupling or phonons, as the bare bands' conductivity masses, averaged over each edge's carriers at 300 K", "program": "The DFT code and BoltzTraP2 26.3.1"}, "notes": ["A carrier's mass is the harmonic mean over directions.", "The distance to the next band is the least at one k-point, among the states within 0.1 eV of the edge.", "A density-of-states mass is that of one band with both spins which would hold as many carriers.", "The moments are held in their order, which a real crystal may have lost at 300 K. Another order, even of nearly the same energy, can halve or double a heavy mass.", "Values are capped at 50 mₑ. A heavier mass is only rough, and the interpolation's noise can make it far too light.", "These masses can depend strongly on the U, and with the same U two codes differed by a quarter in one of our tests. Real carriers in such a crystal may hop as small polarons, which are left out.", "Coordinates of k are in the reciprocal axes of the conventional cell.", "The remaining notes are on the crystal's structure and ground state.", "In our tests on five chlorides and bromides, the gap in r²SCAN with a U was up to 1.5 eV too narrow. We have tested no fluoride, whose gap may be several eV too narrow.", "r²SCAN+U can choose the wrong magnetic order, or give one to a crystal that really has none."], "caution": "Some of these results are doubtful; see the notes after them.", "structure": {"cell": {"a": 5.475, "b": 5.779, "c": 8.929, "beta": 118.87}, "sites": [["Ca", "4e", 0.3101, 0.0899, 0.7668], ["Co", "2a", 0, 0, 0], ["F", "4e", 0.0595, 0.085, 0.231], ["F", "4e", 0.2628, 0.7192, 0.0972], ["F", "4e", 0.3577, 0.1741, 0.056]], "relaxed_in": "r²SCAN+U (U = 2.3 eV on Co)", "starting_structure": "a calculated one from the Alexandria database"}, "values": {"electron_mass_mₑ": "over 50", "electron_masses_by_direction_mₑ": {"at 2° from c": "over 50", "along b": "over 50", "at 2° from the normal to the bc plane": "over 50"}, "electron_density_of_states_mass_mₑ": 21, "effective_density_of_conduction_states_at_300_K_per_cm3": 2.4e+21, "conduction_bottom_at": "zone-boundary point k = (0.5, 0, 0)", "distance_to_the_next_conduction_band_of_its_spin_eV": 0.0, "distance_to_the_conduction_bottom_of_the_other_spin_eV": 1.19, "hole_mass_mₑ": "over 50", "hole_masses_by_direction_mₑ": {"at 7° from c": 43, "along b": "over 50", "at 7° from the normal to the bc plane": "over 50"}, "hole_density_of_states_mass_mₑ": 16, "effective_density_of_valence_states_at_300_K_per_cm3": 1.6e+21, "valence_top_at": "zone-boundary point k = (0.5, 0, 0)", "distance_to_the_next_valence_band_of_its_spin_eV": 0.0, "distance_to_the_valence_top_of_the_other_spin_eV": 0.75}, "ground_state": {"method": "r²SCAN+U", "program": "dft", "energy_above_hull_meV_per_atom": 81, "magnetic_order": "ferromagnetic", "kind_of_order_is_decided_in_this_method": false}, "notes_on_the_results": {"notes": ["Electrons, whose edge lies at the zone-boundary point k = (0.5, 0, 0): 78 mₑ at 2° from c, 160 along b and 170 at 2° from the normal to the bc plane, with a harmonic mean of 120. Their density-of-states mass, that of one band with both spins which would hold as many carriers as all their valleys do, is 20.8 mₑ. At the edge's own wavevector, the next band of its spin lies 0.06 eV higher. Among the states within 0.1 eV of the edge, that vertical distance falls to zero. The other spin's edge lies about 1.19 eV higher.", "Holes, whose edge lies at the zone-boundary point k = (0.5, 0, 0): 42.6 mₑ at 7° from c, 76 along b and 180 at 7° from the normal to the bc plane, with a harmonic mean of 71. Their density-of-states mass, that of one band with both spins which would hold as many carriers as all their valleys do, is 16.1 mₑ. At the edge's own wavevector, the next band of its spin lies 0.08 eV lower. Among the states within 0.1 eV of the edge, that vertical distance falls to zero. The other spin's edge lies about 0.75 eV lower.", "A check of the slopes at some points suggests that the interpolation makes the electrons about 10% too heavy.", "The remaining notes are on the crystal's structure and ground state.", "The magnetic order is undecided, since the lowest states are too close to rank with confidence."], "on_the_method": {"known_error": "We have no test on magnets or on bands as narrow as its electrons' and holes', whose masses depend strongly on the functional and the U, and whose real carriers often hop as small polarons."}}, "run_times": {"this_property": ["r²SCAN+U single point with band energies, 4 runs (18 atoms, 180 k-points, spin-polarised): from 25 s (bands at 67 k-points) to 60 s (bands at 320 k-points) on 16 vCPUs (AMD EPYC), summing to 2.6 min.", "BoltzTraP2, band interpolation and Boltzmann transport (18 atoms, 6 bands, 81 irreducible k-points): 4 s on 4 vCPUs (AMD EPYC).", "Together these used 42 vCPU-minutes."]}}